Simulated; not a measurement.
{"formula": "MgInF6", "space_group": "Fm-3m", "property": "magnetocrystalline anisotropy and orbital moments", "method": {"name": "r²SCAN with spin–orbit coupling, by second variation with a local stand-in for r²SCAN's exchange–correlation kernel in the spins' response", "program": "dft", "known_error": "On 20 ferromagnetic metals in our tests, given their measured structures and orders, it had the measured easy direction for 15 and the anisotropy constant within a factor of two for 10, but another order can reverse its sign."}, "notes": ["These values belong to the calculated collinear order, which may well not be the real one, and another order would have others.", "The finest k-mesh has 343 points, with 81 empty bands and a smearing of 0.1 eV.", "By its cubic symmetry the crystal has no anisotropy of second order.", "The remaining notes are on the crystal's structure and ground state.", "r²SCAN can give a metal moments that are too large, or that the real one lacks, and can choose the wrong order."], "caution": "The crystal's structure or ground state is in some doubt; see the notes after the results.", "structure": {"cell": {"a": 8.061}, "sites": [["Mg", "4a", 0, 0, 0], ["In", "4b", 0.5, 0.5, 0.5], ["F", "24e", 0.2433, 0, 0]], "relaxed_in": "r²SCAN", "starting_structure": "a calculated one from the Alexandria database"}, "values": {"anisotropy_constant_MJ_per_m3": null}, "ground_state": {"method": "r²SCAN", "program": "dft", "energy_above_hull_meV_per_atom": 167, "magnetic_order": "ferromagnetic"}, "notes_on_the_results": {"notes": ["None of the figures below is given as a value, since it is an oxide or a halide that comes out as a metal, which is often false and then spoils the anisotropy.", "Spin–orbit coupling is added to the collinear state by second variation. In r²SCAN the spin moments within atomic spheres are F 0.16 μB. The net spin moment gives μ₀M = 0.09 T.", "Orbital moments within atomic spheres, in second variation, with the spins along a, and positive where parallel to the atom's spin: F 0.005 μB.", "The remaining notes are on the crystal's structure and ground state.", "The crystal's carriers and moments are those of holes in its anions' p bands. A functional without exact exchange spreads such holes too far, and so can a hybrid on the same symmetric structure. A real crystal would probably trap them, on single anions or in bonds between two, and not be a magnetic metal."]}, "run_times": {"this_property": ["r²SCAN single point with force-theorem magnetic anisotropy (8 atoms, 7×7×7 k-mesh, spin-polarised): 24 s on 4 vCPUs (AMD EPYC)."]}}